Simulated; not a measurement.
{"film": "amorphous Ga–Zn oxide (Ga:Zn = 2:1)", "defect": "one added H", "method": "Plane-wave PAW DFT in VASP 6.6.1, with the potentials In_d, Ga_d_GW, Zn, O and H, at 450 eV, in a periodic amorphous cell of about 72 metal atoms, made self-consistent at the one k-point (¼, ¼, ¼). Each run begins with a rough one in PBEsol, which in a charged cell gives a BRMIX warning, as it starts from neutral atoms. Every run is a single point at a structure that r²SCAN relaxed in our DFT code, in a cell that a learned potential had quenched. A defect's structure is a minimum from a search about one site. It needn't be the lowest there, nor its charge the stable one. The cell has one defect for about 100 O, and a uniform background cancels any charge. Its O are matched to the perfect film's by the least movement, which also names any vacant site, and a distance from the defect is from the nearest of that site and its H. r²SCAN and LAK are meta-GGAs, and HSE06 is a screened hybrid. A quadrupole coupling, as NMR sees it, is C_Q = eQV_zz/h, where V_zz is the largest principal value in size of the electric field gradient at the nucleus, with the atoms at rest and no spin. η is that tensor's asymmetry, from 0 to 1, and near 1 the sign of C_Q means little. Q is 2.85783 for ²H, −25.58 for ¹⁷O, 772 for ¹¹⁵In, 107 for ⁷¹Ga and 122 for ⁶⁷Zn, in mb (Pyykkö, Mol. Phys. 116, 1328, 2018), the last good to 8%. The cores are frozen, so their polarisation is left out. The atoms described are any H, any hydroxyl's O, the nearest metal to any H on metal and, where electrons are trapped, the nearby metal or pair of metals whose spheres gain most s electrons in r²SCAN. Beside an H, those must also match the metals that hold the electrons in our DFT code. If that leaves no O or no metal, the most changed one is added, which is that within 4 Å whose 1s level the defect moves most, up or down. In, Ga and Zn count as bonded to O within 2.65, 2.35 and 2.5 Å, and to H within 2.45, 2.2 and 2.25, and H to O within 1.3.", "film's_making": "The film is modelled by 8 cubic, periodic and stoichiometric cells of 168 atoms, with no surface and no hydrogen of their own. A learned potential cooled each from a melt, at 10 K/ps from 1,900 to 700 K, at no pressure. r²SCAN relaxed the cells to zero pressure, though a cube keeps a shear stress of about 1 GPa, and aged them: it put a vacancy (neutral, and +2) or a proton at each O, or a hydride beside each metal atom, relaxed, undid that and relaxed again, and kept any form that was over 0.04 eV lower with no O–O or metal–metal bond. A wider search can still find lower ones. A sputtered or ALD film isn't made so, and its structure may differ.", "known_errors": "Against PySCF's r²SCAN with all electrons in 11 small molecules, the gradients at In, Ga and Zn were on average 10 to 12% too small with the usual potentials, and 2 to 4% with semicore ones, which free the next s and p shells. With either they were about 4% too small at O, and 3% too large at H. In four cells of amorphous InGaZnO₄, semicore potentials raised In's by 10%, Ga's by 9% and Zn's by 4%. No value here is corrected for that. In five defects' cells with the usual potentials, a cutoff of 600 eV or four k-points moved an element's in r²SCAN by under 1% on average. No larger cell was tried, and no second code has repeated a film.", "lab_check": "Against seven measured couplings of Zn, Ga and O in crystalline oxides and hydroxides, r²SCAN's median miss was 20%, which misses our bar of 15%, LAK's 20% and HSE06's 18%. r²SCAN's were 20 to 26% too small at three Ga, 43% at the one Zn, and up to 17% too large at three O. With semicore potentials, which we tried afterwards, its median miss was 18%. We found none at In or H, or in a film.", "series": "Quadrupole couplings: added H atoms in amorphous Ga–Zn oxide (Ga:Zn = 2:1)", "cell": {"name": "cell 7, site 136", "atoms_with_no_defect": "Ga48 Zn24 O96", "side_Å": 12.9, "film's_density_g/cm³": 5.08}, "charge": "+1", "hydrogen_is": "a hydroxyl", "atoms_within_4_Å_of_the_defect_or_described_below,_by_their_numbers_in_this_cell,_xyz_in_Å": "H 168: 0.00 0.00 0.00; O 124: -0.68 0.45 0.58; O 161: 1.16 -0.66 -0.89; Ga 12: 0.42 0.85 2.08; Zn 56: -1.52 1.51 -1.08; O 136: -0.58 -2.36 0.37; Ga 33: -0.02 -2.06 -1.42; Ga 32: 2.39 -0.76 0.46; Zn 66: -1.70 -1.07 1.64; O 72: 2.15 0.67 1.64; Zn 58: 1.37 0.37 -2.63; O 90: -0.43 2.93 -0.44; O 131: -0.17 -0.66 2.95; O 155: -0.65 1.01 -2.87; O 154: -1.70 -1.54 -2.15; O 98: -3.16 0.57 -0.74; Ga 47: -3.14 -1.25 -1.01; O 76: 2.22 -2.33 1.49; Ga 24: 0.60 -3.36 1.27; O 93: -0.31 2.44 2.76; O 158: 0.62 -1.20 -3.46; O 109: -3.20 -1.95 0.67; O 103: -2.71 0.31 2.73; Ga 4: -1.10 -0.68 -3.72; O 104: 3.95 -0.02 -0.08; Zn 49: -1.05 3.67 1.18", "nuclei": [{"nucleus": "²H of atom 168", "is": "a hydroxyl's H", "neighbours_(and_how_many_O_each_metal_has)": "nearest O at 1.000 and 1.60 Å; its O has Ga at 1.90 Å (4 O), Zn at 2.11 Å (5 O), Zn at 2.14 Å (5 O)", "C_Q_MHz": {"r²SCAN": 0.187, "LAK": 0.184, "HSE06": 0.187}, "η": {"r²SCAN": 0.13, "LAK": 0.14, "HSE06": 0.13}}, {"nucleus": "¹⁷O of atom 124", "is": "a hydroxyl's O", "neighbours_(and_how_many_O_each_metal_has)": "Ga at 1.90 Å (4 O), Zn at 2.11 Å (5 O), Zn at 2.14 Å (5 O); H at 1.000 Å", "from_the_defect_Å": 1.0, "in_the_perfect_film": "Ga at 1.80 Å (4 O), Zn at 1.90 Å (4 O), Zn at 1.97 Å (5 O)", "moved_from_there_Å": 0.14, "in_the_perfect_film_in_r²SCAN": {"C_Q_MHz": 4.25, "η": 0.89}, "C_Q_MHz": {"r²SCAN": 4.49, "LAK": 4.57, "HSE06": 4.53}, "η": {"r²SCAN": 0.88, "LAK": 0.97, "HSE06": 0.87}}, {"nucleus": "⁷¹Ga of atom 12", "is": "the most changed metal within 4 Å", "neighbours": "O at 1.79, 1.84, 1.88 and 1.90 Å; nearest metal Zn at 2.89 Å", "from_the_defect_Å": 2.29, "in_the_perfect_film": "O at 1.80, 1.80, 1.86 and 1.93 Å; nearest metal Zn at 2.79 Å", "moved_from_there_Å": 0.16, "in_the_perfect_film_in_r²SCAN": {"C_Q_MHz": -17.4, "η": 0.54}, "C_Q_MHz": {"r²SCAN": 15.8, "LAK": 16.0, "HSE06": 16.6}, "η": {"r²SCAN": 0.91, "LAK": 0.9, "HSE06": 0.91}}], "other_atoms_within_4_Å": {"columns": "the atom (and its neighbours), its distance from the defect in Å, C_Q in MHz in the perfect film in r²SCAN, the same here in r²SCAN, LAK and HSE06, and η here in r²SCAN", "rows": ["O 161 (Ga2Zn) 1.60 5.69 -3.80 -3.55 -3.98 0.95", "Zn 56 (5 O, was 4 O) 2.40 24.8 -29.0 -29.3 -30.0 0.79", "O 136 (Ga2Zn) 2.46 5.19 5.39 5.05 5.53 0.46", "Ga 33 (5 O, was 4 O) 2.50 11.1 -15.4 -15.5 -16.0 0.60", "Ga 32 (4 O) 2.55 15.2 12.7 12.8 13.3 0.70", "Zn 66 (5 O) 2.59 17.0 26.0 26.7 26.1 0.37", "O 72 (Ga2Zn) 2.79 4.96 5.00 4.56 5.22 0.50", "Zn 58 (4 O) 2.99 -26.6 -29.6 -29.7 -31.1 0.32", "O 90 (GaZn2) 2.99 3.14 2.91 2.61 3.03 0.52", "O 131 (Ga2Zn) 3.03 5.05 5.38 5.07 5.53 0.31", "O 155 (Ga2Zn2) 3.11 2.58 2.07 1.97 2.15 0.50", "O 154 (Ga3) 3.14 5.92 5.49 5.14 5.68 0.27", "O 98 (Ga2Zn) 3.30 5.80 5.53 5.13 5.70 0.37", "Ga 47 (4 O) 3.53 13.5 12.1 12.0 12.5 0.80", "O 76 (Ga3) 3.55 6.31 6.22 5.82 6.40 0.07", "Ga 24 (4 O) 3.64 -13.1 -15.8 -15.9 -16.6 0.69", "O 93 (Ga2Zn2) 3.70 3.18 3.58 3.39 3.68 0.15", "O 158 (Ga2Zn2, was GaZn2) 3.72 -3.89 -3.48 -3.34 -3.58 0.71", "O 109 (Ga2Zn) 3.81 5.08 5.31 4.98 5.46 0.70", "O 103 (Ga2Zn) 3.85 5.70 5.88 5.45 6.09 0.39", "Ga 4 (4 O) 3.94 21.2 -21.8 -21.9 -23.0 0.67", "O 104 (Ga2Zn) 3.95 -4.83 -4.84 4.55 -5.04 0.98", "Zn 49 (4 O) 3.99 -23.9 -24.6 -24.8 -25.7 0.89"]}, "run_times": ["r²SCAN ground state, with core levels and field gradients, in VASP, 2 runs (168 to 169 atoms): 454 to 568 s each on 16 vCPUs (AMD EPYC).", "LAK ground state, with core levels and field gradients, in VASP (169 atoms): 472 s on 16 vCPUs (AMD EPYC).", "HSE06 ground state, with core levels and field gradients, in VASP (169 atoms): 2,612 s on 16 vCPUs (AMD EPYC)."]}